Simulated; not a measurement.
{"formula": "Pt2Sn3", "space_group": "P6_3/mmc", "property": "surface energy and work function", "of": {"face": "(1 0 -1 1)", "terminations": ["2 Sn, with Pt at 0.19 Å beneath it as cut", "Sn, with Sn at 0.69 Å beneath it as cut"]}, "method": {"name": "r²SCAN on a slab", "program": "dft", "known_error": "In our r²SCAN tests, work functions were 0.2 eV too low on average and up to 0.7 (37 faces of 16 crystals), and five elements' mean surface energies within 21% of measurement; compounds' are untested."}, "notes": ["The surface stress is rough: in our test on one face of a metal, it went from 0.8 to 1.9 N/m with the mesh and the thickness.", "The cut breaks 16.8 Pt–Sn (2.69 to 2.88 Å) and 15.1 Sn–Sn (3.14 to 3.44 Å) bonds per nm², for the two new faces together.", "The slab's two sides differ, so its energy and stress are their means, and any pair of numbers is in the order of the terminations.", "The slab is bare and stoichiometric. A learned potential (PET-OMat) chose its cut and starting positions, from which r²SCAN relaxed it, with its middle held. A reconstruction may have been missed, and no other thickness was tried.", "The values leave out spin–orbit coupling."], "structure": {"cell": {"a": 4.368, "c": 13.068}, "sites": [["Pt", "4f", "1/3", "2/3", 0.1428], ["Sn", "2b", 0, 0, 0.25], ["Sn", "4f", "1/3", "2/3", 0.5714]], "relaxed_in": "r²SCAN", "starting_structure": "a measured one from the Crystallography Open Database", "slab": {"atoms": 30, "thickness_A": 10.9, "surface_cell": {"a": 4.37, "b": 13.78, "gamma": 80.9}}}, "values": {"mean_surface_energy_J_per_m2": 0.99, "work_function_eV": [4.57, 4.54], "mean_tensile_surface_stress_averaged_over_directions_N_per_m": 0.5, "outer_atoms_move_out_from_slab_middle_A": [{"Sn": {"least": -0.25, "greatest": 0.19}}, {"Sn": -0.13}]}, "ground_state": {"method": "r²SCAN", "program": "dft", "energy_above_hull_meV_per_atom": 0, "magnetic_order": "none"}, "notes_on_the_results": {"notes": ["Another cut of this face gives 0.92 J/m², as the mean of its two sides."]}, "run_times": {"this_property": ["The learned potential PET-OMat, first guess at the structure, which DFT may not use (10 atoms): 11 s on 4 vCPUs (AMD EPYC).", "The learned potential PET-OMat, screening and relaxations of candidate slabs, 3 runs (at most 112 atoms): from 25 s (1 face) to 3.1 min (14 faces) on 16 vCPUs, summing to 4.8 min.", "r²SCAN relaxation in a fixed cell, 4 runs (cell with vacuum): from 21 s (10 atoms, 81 k-points, 4 steps) to 11 min (30 atoms, 27 k-points, 7 steps) on 16 vCPUs, summing to 22 min.", "r²SCAN single point, 3 runs (10 atoms): from 18 s (169 k-points, cell with vacuum) to 2.6 min (936 k-points) on 4 vCPUs (AMD EPYC), summing to 3.2 min.", "r²SCAN single point, 4 runs: from 29 s (10 atoms, 1,170 k-points) to 4.6 min (30 atoms, 52 k-points, cell with vacuum) on 16 vCPUs, summing to 7.9 min.", "Together these used 9.5 vCPU-hours.", "These runs were for 4 cuts of its faces together."]}}